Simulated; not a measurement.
{"formula": "RbCaRu2O8", "space_group": "P-3m1", "property": "plasma frequency and Fermi velocity", "method": {"name": "r²SCAN", "program": "The DFT code and BoltzTraP2 26.3.1", "known_error": "In our tests on 28 metals, its plasma frequencies missed the measured ones by 13% in the median and were mostly too high, most of all in the magnets Fe and FeSn, at 1.7 and 2.6 times the measured."}, "notes": ["BoltzTraP2 interpolated the bands from 290 irreducible k-points. The sums over the Fermi surface are at 300 K, without spin–orbit coupling. The plasma frequency is Drude's, unscreened. All electrons are taken to have one mean free path λ, which isn't calculated. Correlations that make electrons heavier are left out.", "These are the figures of the magnetic order that is given, and can change much with that order.", "The remaining notes are on the crystal's structure and ground state.", "Without a U, r²SCAN can turn an insulating oxide or halide with moments into a metal.", "r²SCAN can give a metal moments that are too large, or that the real one lacks, and can choose the wrong order."], "caution": "The crystal's structure or ground state is in some doubt; see the notes after the results.", "structure": {"cell": {"a": 5.903, "c": 7.844}, "sites": [["Rb", "1a", 0, 0, 0], ["Ca", "1b", 0, 0, 0.5], ["Ru", "2d", "1/3", "2/3", 0.2354], ["O", "2d", "1/3", "2/3", 0.0157], ["O", "6i", 0.1721, 0.8279, 0.3097]], "relaxed_in": "r²SCAN", "starting_structure": "a calculated one from the Alexandria database"}, "values": {"plasma_frequency_eV": 0.58, "rms_fermi_velocity_1e5_m_per_s": 0.6, "resistivity_times_mean_free_path_1e-16_ohm_m2": 93.4, "lowest_plasma_frequency_eV": 0.39, "highest_plasma_frequency_eV": 0.65, "resistivity_times_mean_free_path_along_best_axis_1e-16_ohm_m2": 74.1, "resistivity_times_mean_free_path_along_worst_axis_1e-16_ohm_m2": 195, "spin_polarisation_of_current_percent": 100}, "ground_state": {"method": "r²SCAN", "program": "dft", "energy_above_hull_meV_per_atom": 66, "magnetic_order": "ferromagnetic", "kind_of_order_is_decided_in_this_method": false}, "notes_on_the_results": {"notes": ["The plasma frequency is 0.65 eV in the ab plane and 0.39 along c, with a root mean square of 0.58.", "The resistivity times λ is 74.1 × 10⁻¹⁶ Ω m² in the ab plane and 195 along c, with a harmonic mean of 93.4.", "The mean plasma frequency is 0.58 eV for the majority spin and 0.00 eV for the minority spin, which add in squares. In these sums the two spins have 0.70 and 0.00 states per eV and atom. With one relaxation time, the current's spin polarisation is 100%, in favour of the majority spin.", "The remaining notes are on the crystal's structure and ground state.", "The magnetic order is undecided, since the lowest states are too close to rank with confidence.", "The ground state's Fermi level lies about 0.1 eV below a gap of about 0.7 eV, with 1 hole between them for every 12 atoms.", "The ground state leaves out spin–orbit coupling, which is strong on Ru, and can change or remove the moments, and with them the order and any gap."]}, "run_times": {"this_property": ["r²SCAN single point with band energies, 5 runs (12 atoms, 525 k-points, spin-polarised): from 14 s (bands at 50 k-points) to 35 s (bands at 320 k-points) on 16 vCPUs (Intel Xeon), summing to 2.2 min.", "BoltzTraP2, band interpolation and Boltzmann transport, 3 runs (12 atoms, 4 bands): from 2 s (50 irreducible k-points) to 3 s (290 irreducible k-points) on 4 vCPUs, summing to 7 s.", "Together these used 36 vCPU-minutes."]}}